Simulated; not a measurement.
{"formula": "Mn2Ti3O8", "space_group": "C2/m", "property": "lattice thermal conductivity", "of": {"temperature_K": 300}, "method": {"name": "the phonons' Boltzmann equation with three-phonon, four-phonon and isotope scattering but none by spins, and wave-like tunnelling between branches, on forces from r²SCAN+U", "program": "The DFT code, phono3py 4.13 and FourPhonon 1.3, with our own scripts for the force constants", "known_error": "In our test of r²SCAN near 300 K on 7 crystals with such strongly damped phonons, it was typically a factor of 1.4 from the measured value, and mostly too low. None of those was a metal or a magnet, or held hydrogen."}, "notes": ["The crystal is taken as perfectly ordered, and any mixing of its elements on one kind of site, as in a solid solution, would usually lower the conductivity, and greatly if their masses differ widely.", "The conductivity is a mean over directions, for the perfect lattice as it is at 0 K, whether or not that survives to this temperature.", "The force constants were fitted to the forces in 54 randomly displaced supercells, with Born charges found by perturbation theory with PBEsol+U, on the crystal as relaxed in that, with a U of 3.9 eV on Mn.", "The forces are those of the antiferromagnetic state that was calculated, at 0 K. Heat that the spins carry is left out, and so is their scattering of phonons. That scattering would lower the lattice's part, above all where the spins are disordered. In our test at 300 K, MnF₂, MnO and MnTe, and NiO and Fe₂O₃ with a U, came out at 0.7 to 1.4 times their measured conductivities, but Cr₂O₃ at 3.4 times.", "The strongest bonds set the cubic forces' share, which says little of a loosely held atom.", "The carriers' medians are weighted by the heat that each mode carries, and that of the free path needn't be the product of the other two. These medians follow whichever modes still carry the heat, so more scattering can raise them.", "Branches are counted from the lowest at each wavevector.", "The phonons' mesh has 630 wavevectors, and a listed mode's share of the heat is that of all its equivalent wavevectors together. The modes nearest Γ also stand for the longer waves that the mesh misses, so their shares, and those of the lowest frequencies, depend on the mesh.", "Tunnelling between branches is in the conductivity, and is left out of the shares of the heat and of the medians.", "An element's sites are numbered in the order in which the structure lists them.", "The heat capacity and the diffusivity too are the vibrations' alone.", "Wavevectors q are in the reciprocal axes of the conventional cell.", "The remaining notes are on the crystal's structure and ground state.", "In our tests on oxides of divalent Mn or Ni, the gap in r²SCAN with a U was mostly too narrow, by up to 1.8 eV.", "r²SCAN+U can choose the wrong magnetic order, or give one to a crystal that really has none."], "caution": "Some of these results are doubtful; see the notes after them.", "structure": {"cell": {"a": 10.562, "b": 5.985, "c": 5.001, "beta": 111.04}, "sites": [["Mn", "4i", 0.2795, 0, 0.845], ["Ti", "2a", 0, 0, 0], ["Ti", "4h", 0, 0.2661, 0.5], ["O", "4i", 0.1042, 0, 0.413], ["O", "4i", 0.3953, 0, 0.5705], ["O", "8j", 0.1116, 0.2245, 0.9016]], "relaxed_in": "r²SCAN+U (U = 1.7 eV on Mn and 1.4 eV on Ti)", "starting_structure": "a calculated one from the Alexandria database"}, "values": {"conductivity_W_per_m_K": 4.2, "conductivity_by_axis_W_per_m_K": {"a": 3.9, "b": 4.2, "c": 4.7}, "principal_conductivities_W_per_m_K": [3.6, 4.2, 4.7], "isotopically_pure_conductivity_W_per_m_K": 4.2, "conductivity_in_100_nm_grains_W_per_m_K": 3.2, "conductivity_by_axis_within_one_100_nm_grain_W_per_m_K": {"a": 2.8, "b": 3.4, "c": 3.6}, "frequency_below_which_heat_is_carried_in_100_nm_grains_cm-1": {"50%": 81, "90%": 279}, "percent_of_heat_by_the_lowest_three_branches_in_100_nm_grains": 70, "lattice_thermal_diffusivity_mm2_per_s": 1.5, "isochoric_heat_capacity_MJ_per_m3_K": 2.78, "heat_carriers": {"median_free_path_nm": 22, "median_speed_km_per_s": 4.1, "median_lifetime_ps": 4.6, "percent_of_heat_capacity_that_carries_half_the_heat": 0.46}, "frequency_below_which_heat_is_carried_cm-1": {"50%": 66, "90%": 229}, "percent_of_heat_by_frequency_cm-1": {"0 to 50": 29, "50 to 100": 44, "100 to 150": 10, "150 to 200": 4, "200 to 250": 3, "250 to 300": 2, "300 to 350": 2, "over 350": 5}, "percent_of_heat_by_branch": {"1": 19, "2": 33, "3": 26, "4": 3, "5": 3, "6": 1, "7 to 39": 16}, "modes_that_carry_the_most_heat": [{"branch": 3, "at": "q = (1/5, 0, 0)", "equivalent_wavevectors": 2, "frequency_cm-1": 50, "speed_km_per_s": 7.3, "lifetime_ps": 26, "percent_of_heat": 5.5}, {"branch": 3, "at": "q = (0, 0, 1/9)", "equivalent_wavevectors": 2, "frequency_cm-1": 61, "speed_km_per_s": 8.0, "lifetime_ps": 14, "percent_of_heat": 4.2}, {"branch": 2, "at": "q = (1/5, 0, −1/9)", "equivalent_wavevectors": 2, "frequency_cm-1": 32, "speed_km_per_s": 4.0, "lifetime_ps": 49, "percent_of_heat": 3.7}, {"branch": 3, "at": "q = (0, 1/7, 0)", "equivalent_wavevectors": 2, "frequency_cm-1": 66, "speed_km_per_s": 7.8, "lifetime_ps": 12, "percent_of_heat": 3.7}, {"branch": 2, "at": "q = (1/5, 1/7, 0)", "equivalent_wavevectors": 4, "frequency_cm-1": 46, "speed_km_per_s": 5.1, "lifetime_ps": 15, "percent_of_heat": 3.3}, {"branch": 2, "at": "q = (0, 1/7, 0)", "equivalent_wavevectors": 2, "frequency_cm-1": 35, "speed_km_per_s": 4.2, "lifetime_ps": 29, "percent_of_heat": 2.8}, {"branch": 3, "at": "q = (1/5, 1/7, −1/9)", "equivalent_wavevectors": 4, "frequency_cm-1": 88, "speed_km_per_s": 7.0, "lifetime_ps": 6.3, "percent_of_heat": 2.5}, {"branch": 3, "at": "q = (1/5, 0, −1/9)", "equivalent_wavevectors": 2, "frequency_cm-1": 65, "speed_km_per_s": 7.8, "lifetime_ps": 8.0, "percent_of_heat": 2.3}], "heat_capacity_weighted_anharmonic_linewidth_percent_of_frequency": 4.7, "cubic_forces_at_classical_thermal_displacements_percent_of_harmonic": 14, "four_phonon_percent_of_heat_carrying_phonons_scattering": 11, "tunnelling_percent_of_conductivity": 17}, "ground_state": {"method": "r²SCAN+U", "program": "dft", "energy_above_hull_meV_per_atom": 35, "magnetic_order": "antiferromagnetic"}, "notes_on_the_results": {"notes": ["The direction of the lowest principal value lies 8° from the normal to b and c.", "The conductivity would be 11% higher without four-phonon scattering, and 1% lower in the relaxation-time approximation.", "Our own correction for the longest sound waves, which phono3py's mesh samples poorly, gives 14% of the conductivity.", "The grains' walls are taken to scatter every phonon. The conductivity in grains includes 0.72 W/(m K) of tunnelling, which was calculated again with the walls' scattering added to the modes' widths. The values by axis within one grain include tunnelling.", "Tunnelling isn't calculated again for the mean values without four-phonon scattering and with one isotope of each element, but is held at 0.72 W/(m K).", "By the fitted force constants, the lowest optical mode at Γ is 107 cm⁻¹, with 68% of its kinetic energy on Ti (68% on Ti2) and 29% on Mn; and the lowest mode of the waves that double the cell, at the zone-boundary point q = (1, 0, 0), is 37 cm⁻¹, moving the atoms mostly along c, with 41% of its kinetic energy on Ti (28% on Ti2 and 13% on Ti1), 40% on O (19% on O3 and 10% on O2) and 19% on Mn. Under 40 cm⁻¹ the fit can be off by tens of cm⁻¹, and can hide a weak instability. A mode can be low because its atoms are heavy, so these shares needn't show which atom is held most loosely.", "At 300 K its phonons are strongly damped. Heat then also shifts their frequencies, which is left out, and can change the value by a third or more.", "A separate calculation of its harmonic spectrum, by frozen waves, found no imaginary mode at its own wavevectors."]}, "run_times": {"this_property": ["Drawing of randomly displaced supercells: 2 s on 4 vCPUs (AMD EPYC).", "r²SCAN+U single point, 58 runs (spin-polarised): from 13 s (104 atoms, 1 k-point) to 84 s (130 atoms, 6 k-points) on 16 vCPUs (AMD EPYC), summing to 32 min.", "PBEsol+U single point, 2 runs (26 atoms, spin-polarised): 18 s (32 k-points) and 2.5 min (160 k-points) on 4 vCPUs.", "PBEsol+U relaxation (26 atoms, 32 k-points, spin-polarised, 6 steps): 28 s on 4 vCPUs (AMD EPYC 9R45).", "PBEsol+U single point with band energies, 2 runs (26 atoms, 160 k-points, spin-polarised): 43 s (bands at 21 k-points) and 94 s (bands at 77 k-points) on 4 vCPUs.", "PBEsol+U DFPT permittivity and Born charges with their ground state (26 atoms, 64 k-points, further k-points of its own for the field's response, spin-polarised): 85 s on 16 vCPUs (AMD EPYC).", "phono3py and FourPhonon, phonon Boltzmann transport with three-phonon scattering and randomly sampled four-phonon processes, after a fit of force constants to given forces (13 atoms, 630 three-phonon q-points): 10 min on 16 vCPUs (AMD EPYC).", "Together these used 12 vCPU-hours."]}}